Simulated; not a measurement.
{"formula": "KLiNpBr5", "space_group": "C2/c", "property": "magnetic ground state among collinear orders", "method": {"name": "r²SCAN+rVV10", "program": "dft", "known_error": "On compounds of Ce, Yb and the actinides in our tests, it told rightly whether a magnet has a net moment or is an antiferromagnet in 29 of 41, and gave moments to 30 of 43 that have no magnetic order."}, "notes": ["The moments are spins alone, and a site's is that within a sphere whose radius is about 0.4 of its atom's shortest bond.", "The values with spin–orbit coupling rest on a further run, with no atom moved and the spins started along c. All the others leave it out. A small change in an actinide's spin doesn't show that the coupling matters little.", "A partly filled 5f shell has several states in r²SCAN, and a calculation can end in one that is up to 0.1 eV per atom above the lowest, with another gap and another ranking of the magnetic orders.", "The moments on neptunium are the spins alone, without the orbital moment, which opposes the spin and is usually as large or larger. The real moments on neptunium, and their order, may be quite different, or they may vanish.", "r²SCAN puts the filled 5f levels of neptunium too high and the empty ones too low, so the real gap may be much wider than r²SCAN's, as it was by 1.5 to 2 eV in our tests of three dioxides.", "With spin–orbit coupling a gap in r²SCAN+rVV10 is usually too narrow, so it needn't be nearer the real one than the gap without."], "caution": "Some of these results are doubtful; see the notes after them.", "values": {"magnetic_order": "ferromagnetic", "kind_of_order_is_decided_in_this_method": false, "net_moment_μB_per_formula_unit": 4.0, "magnetisation_T": 0.17, "site_moments_μB": {"Np": 3.76}, "with_spin_orbit": {"sizes_of_spin_moments_μB": {"Np": 3.63}, "net_spin_moment_μB_per_formula_unit": 3.88}, "without_it_on_the_same_k_points": {"sizes_of_spin_moments_μB": {"Np": 3.76}, "net_spin_moment_μB_per_formula_unit": 4.0}, "list_of_orders": [{"order": "parallel spins", "energy_meV_per_magnetic_atom": 0}, {"order": "spins opposed in none of the Np–Np pairs at 5.13 Å and half at 7.75 Å", "energy_meV_per_magnetic_atom": 0.1}, {"order": "spins opposed in none of the Np–Np pairs at 5.13 Å and all at 7.75 Å", "energy_meV_per_magnetic_atom": 0.1}, {"order": "spins opposed in half of the Np–Np pairs at 5.13 Å and none at 7.75 Å", "energy_meV_per_magnetic_atom": 0.6}, {"order": "spins opposed in all of the Np–Np pairs at 5.13 Å and all at 7.75 Å", "energy_meV_per_magnetic_atom": 1.3}]}, "structure": {"cell": {"a": 9.115, "b": 12.545, "c": 10.255, "beta": 111.7}, "sites": [["K", "4e", 0, 0.3673, 0.25], ["Li", "4e", 0, 0.6867, 0.25], ["Np", "4a", 0, 0, 0], ["Br", "4e", 0, 0.106, 0.25], ["Br", "8f", 0.1332, 0.2, 0.6274], ["Br", "8f", 0.1803, 0.43, 0.9502]], "relaxed_in": "r²SCAN+rVV10", "starting_structure": "a calculated one from the Alexandria database"}, "ground_state": {"method": "r²SCAN+rVV10", "program": "dft", "energy_above_hull_meV_per_atom": 73}, "notes_on_the_results": {"notes": ["By their coarse meshes of k-points, the list's energies can be several meV off.", "The magnetic order is undecided, since the lowest states are too close to rank with confidence. One of them has opposed spins and no net moment, and the values are for another.", "This is the lowest state found from seven collinear starts. The list's distances and energies, per Np, are from rougher runs with fewer k-points, on the structure relaxed from parallel spins. With the full k-points, and relaxed only where that promised a gain, the best other state lies 0.1 meV per Np higher. In the rougher runs, an opposed order at +1.3 meV per Np has a gap in r²SCAN+rVV10 that is 0.11 eV wider than parallel spins'. The list leaves out further states, from +0.7 up."]}}